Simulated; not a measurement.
{"reaction": "Ti(MeCp)F3 → Ti(MeCp)F2 + F", "what": "Loss of F from trifluoro(methylcyclopentadienyl)titanium as a radical, in the gas", "ligands": {"MeCp": "methylcyclopentadienyl"}, "about": "Each species is calculated as one uncharged molecule in vacuum, in its lowest form found, whatever its form in a real solid, liquid or vapour. Molecules are chosen to fill series, and some have never been made.", "series": ["Loss of F from M(MeCp)F3 as a radical, in the gas", "Loss of X from Ti(MeCp)X3 as a radical, in the gas", "Loss of F from TiF3Z as a radical, in the gas"], "method": {"program": "The DFT code, in Gaussian basis sets, with all electrons and scalar relativity (X2C).", "structures": "Shapes, conformers and spins were searched with the learned potential OrbMol-v2. The lowest few of each spin were then relaxed in PBE0-D3(BJ), which also gave the harmonic vibrations. That used x2c-TZVPPall on C and H, and the energies' basis on other atoms.", "energies": "Single points on those structures, each with a search for lower electronic states, in x2c-TZVPPall (quadruple zeta from K on) with added diffuse functions, and with no counterpoise correction. Open shells are unrestricted, and so is a singlet where that lowers it. Each species has the spin that is lowest in ωB97M-V, which is the main method. ωB97M(2) is a double hybrid. Its second-order term can fail badly for a partly filled d shell, above all in the first row.", "CCSD(T)": "On restricted Hartree–Fock orbitals, in x2c-TZVPPall, plus MP2's change on going to x2c-QZVPPall with added diffuse functions. Hf to Hg instead have cc-pwCVTZ-PP and cc-pwCVQZ-PP, with core potentials. The valence is correlated, with any shells just under it, and the rest is frozen. It isn't extrapolated to a complete basis.", "thermal_terms": "An ideal gas at 1 bar, of rigid rotors with PBE0-D3(BJ)'s unscaled harmonic vibrations. The entropy of modes under about 100 cm⁻¹ is damped by Grimme's formula. Only one conformer counts, so entropies and free energies of floppy molecules are rough. All the methods share these terms, and the spin–orbit shift.", "charges_and_bond_orders": "Intrinsic charges and spin populations come from the DFT code's own form of intrinsic atomic orbitals, and bond orders are Wiberg–Mayer indices in similar orbitals.", "spin_orbit_coupling": "Only degenerate radicals' first-order lowering is counted, from their PBE0 orbitals, or for a free atom from the DFT code's built-in PBE atom."}, "check_against_measurements": "On 30 measured transition metals' bond enthalpies (nearly all to F, Cl or methyl, and none of them to Zr or Hf), ωB97M-V is off by a mean of 18 kJ/mol (4.8%), and passes the marks that were set beforehand. Its changes between like molecules are 23% off, and 47 of the 49 clear ones have the right sign. The other methods' mean errors are PBE0-D3(BJ) 3.7%, r²SCAN-D4 6.2%, ωB97M(2) 5.3%, CCSD(T) 3.8% on 25. CCSD(T)'s leaves out 1 case with a free Cu atom or opposed spins, withheld by a rule made after this check showed that such values can be far off.", "check_of_the_search": "Of 139 random reactions that were searched again, with 2.5 times the effort and other random starts, 0 of 263 species and 2 of 32 saddles came out over 4 kJ/mol lower. The largest fall in a barrier was 41 kJ/mol (13%). The reaction enthalpies moved by a mean of 0.1 kJ/mol (0.04%). That leaves out 1 whose repeat hadn't ended.", "products_less_reactants": {"enthalpy_at_298_K_kJ_per_mol": {"ωB97M-V": 506.4, "PBE0-D3(BJ)": 506.8, "r²SCAN-D4": 549.6, "ωB97M(2)": 522.4, "CCSD(T)": 521.9}, "agreement": "The 5 values agree on its sign. They span 43 kJ/mol, or 9% of ωB97M-V's.", "its_parts_kJ_per_mol": {"ωB97M-V electronic energy": 512.9, "spin–orbit shift": -1.7, "PBE0-D3(BJ) zero-point energy": -8.8, "heating to 298 K": 3.9}, "PBE0-D3(BJ)_entropy_at_298_K_J_per_mol_K": 151, "ωB97M-V_Gibbs_energy_at_1_bar_kJ_per_mol": {"298 K": 461, "500 K": 431, "700 K": 401}, "D3(BJ)_dispersion's_part_of_PBE0's_value_kJ_per_mol": 4.0}, "the_broken_bond_in_PBE0-D3(BJ)": {"ligand": "F", "distances_Å": {"Ti–F": 1.774}, "bond_order": 0.83, "relaxed_force_constant_N_per_m": 396, "ligand's_intrinsic_charge_e": -0.48, "ligand's_Bader_charge_e": -0.66, "electronic_energy_to_part_the_unrelaxed_fragments_kJ_per_mol": 563, "their_relaxation_afterwards_kJ_per_mol": {"the rest": -50, "the ligand": 0}}, "ceilings_on_the_rate": {"method": "A rough ceiling, as no path was searched: the equilibrium constant, times the rate at which the two products would rejoin if every collision of hard spheres 5 Å across did so, and at most kT/h. A barrier to rejoining, a change of spin or the need to line up makes the real rate lower, perhaps by powers of ten. It's the forward rate alone, in the high-pressure limit, so a small molecule at a reactor's pressure can be far slower, and a surface far faster. The rates aren't checked against measurements, and an error of 10 kJ/mol changes one 8-fold at 300 °C. The methods share their entropies, whose error can be tenfold too, and isn't in the spread.", "200 °C": {"log10_of_the_rate_per_s": {"ωB97M-V": -38.1, "PBE0-D3(BJ)": -38.1, "r²SCAN-D4": -42.8, "ωB97M(2)": -39.8, "CCSD(T)": -39.8}, "spread_across_methods_in_powers_of_ten": 4.8, "in_ωB97M-V": {"set_by": "the products' parting", "ΔH_kJ_per_mol": 507, "log10_of_the_prefactor_of_exp(−ΔH/RT)_per_s": 17.9}}, "300 °C": {"log10_of_the_rate_per_s": {"ωB97M-V": -28.4, "PBE0-D3(BJ)": -28.4, "r²SCAN-D4": -32.3, "ωB97M(2)": -29.8, "CCSD(T)": -29.8}, "spread_across_methods_in_powers_of_ten": 3.9, "in_ωB97M-V": {"set_by": "the products' parting", "ΔH_kJ_per_mol": 507, "log10_of_the_prefactor_of_exp(−ΔH/RT)_per_s": 17.8}}, "400 °C": {"log10_of_the_rate_per_s": {"ωB97M-V": -21.5, "PBE0-D3(BJ)": -21.6, "r²SCAN-D4": -24.9, "ωB97M(2)": -22.8, "CCSD(T)": -22.8}, "spread_across_methods_in_powers_of_ten": 3.4, "in_ωB97M-V": {"set_by": "the products' parting", "ΔH_kJ_per_mol": 507, "log10_of_the_prefactor_of_exp(−ΔH/RT)_per_s": 17.8}}}, "species": [{"species": "Ti(MeCp)F3", "name": "trifluoro(methylcyclopentadienyl)titanium", "formula": "C6H7F3Ti", "spin": "singlet", "starts_relaxed": {"by the learned potential": 24, "by DFT, until clearly higher": 3}, "in_PBE0-D3(BJ)": {"bonds_to_the_centre": [{"ligand": "MeCp", "count": 1, "binds": "by 5 of its 5 possible donor atoms", "distances_Å": {"Ti–C": [2.347, 2.347, 2.354, 2.354, 2.388]}, "sum_of_those_bonds'_orders": 1.25, "ligand's_intrinsic_charge_e": -0.21}, {"ligand": "F", "count": 3, "distances_Å": {"Ti–F": 1.771}, "bond_order": 0.84, "relaxed_force_constant_N_per_m": 400, "ligand's_intrinsic_charge_e": -0.48}], "angles_degrees": {"F–Ti–F": [105], "F–Ti–MeCp": [113, 114]}, "centre's_charge_e": {"intrinsic": 1.65, "Bader": 2.29}, "dipole_moment_D": 3.89, "highest_filled_level_eV": -7.67, "orbital_gap_eV": 5.76, "zero_point_energy_kJ_per_mol": 314.0, "entropy_at_298_K_J_per_mol_K": 424, "strongest_harmonic_infrared_bands_[cm⁻¹,km/mol]": [[415, 22], [701, 200], [723, 311], [847, 124], [1553, 16]], "atoms_Å": "Ti 0.000 0.000 0.000; C 0.718 -1.525 1.644; C -0.685 -1.671 1.562; C -1.670 -1.378 2.636; C -0.975 -2.128 0.256; C 0.240 -2.292 -0.447; C 1.288 -1.918 0.412; H 1.259 -1.135 2.493; H -1.850 -2.274 3.235; H -2.623 -1.052 2.219; H -1.308 -0.594 3.300; H -1.964 -2.282 -0.149; H 0.336 -2.581 -1.482; H 2.335 -1.869 0.157; F -0.540 0.143 -1.681; F 1.525 0.897 0.071; F -1.145 0.991 0.923"}}, {"species": "Ti(MeCp)F2", "name": "difluoro(methylcyclopentadienyl)titanium", "formula": "C6H7F2Ti", "spin": "doublet", "⟨S²⟩_in_ωB97M-V": 0.752, "starts_relaxed": {"by the learned potential": 24, "by DFT, until clearly higher": 1}, "in_PBE0-D3(BJ)": {"bonds_to_the_centre": [{"ligand": "MeCp", "count": 1, "binds": "by 5 of its 5 possible donor atoms", "distances_Å": {"Ti–C": [2.32, 2.327, 2.337, 2.367, 2.378]}, "sum_of_those_bonds'_orders": 1.18, "ligand's_intrinsic_charge_e": -0.35}, {"ligand": "F", "count": 2, "distances_Å": {"Ti–F": 1.797}, "bond_order": 0.78, "relaxed_force_constant_N_per_m": 367, "ligand's_intrinsic_charge_e": -0.54}], "angles_degrees": {"F–Ti–F": [117], "F–Ti–MeCp": [119, 124]}, "centre's_charge_e": {"intrinsic": 1.42, "Bader": 1.9}, "centre's_intrinsic_spin_population": 1.02, "dipole_moment_D": 2.86, "highest_filled_level_eV": -6.14, "orbital_gap_eV": 4.45, "zero_point_energy_kJ_per_mol": 305.2, "entropy_at_298_K_J_per_mol_K": 416, "strongest_harmonic_infrared_bands_[cm⁻¹,km/mol]": [[665, 156], [711, 172], [824, 101], [880, 21], [1056, 20]], "atoms_Å": "Ti 0.000 0.000 0.000; C -2.248 -0.632 -0.388; C -2.089 0.659 -0.926; C -2.788 1.896 -0.478; C -1.115 0.566 -1.953; C -0.715 -0.787 -2.070; C -1.399 -1.526 -1.086; H -2.882 -0.887 0.449; H -3.772 1.971 -0.947; H -2.930 1.902 0.603; H -2.224 2.789 -0.749; H -0.770 1.388 -2.564; H 0.037 -1.169 -2.742; H -1.296 -2.584 -0.896; F -0.332 0.912 1.512; F 1.690 -0.526 -0.291"}}, {"species": "F", "name": "fluorine atom", "formula": "F", "smiles": "[F]", "spin": "doublet", "⟨S²⟩_in_ωB97M-V": 0.752}], "run_times": ["search over shapes, conformers and spins, with the learned potential OrbMol-v2, 2 runs (16 to 17 atoms): 83 to 86 s each on 4 vCPUs (AMD EPYC).", "PBE0-D3(BJ) relaxations and vibrations, in the DFT code, 2 runs (16 to 17 atoms): 276 to 319 s each on 8 vCPUs (AMD EPYC).", "single points in four functionals, with PBE0's charges and bond orders, in the DFT code, 2 runs (16 to 17 atoms): 127 to 309 s each on 8 vCPUs (AMD EPYC).", "PBE0-D3(BJ) relaxations and vibrations, in the DFT code (1 atoms): 4 s on 4 vCPUs (AMD EPYC).", "single points in four functionals, with PBE0's charges and bond orders, in the DFT code (1 atoms): 3 s on 4 vCPUs (AMD EPYC).", "CCSD(T) in a triple-zeta basis, and MP2 in a quadruple-zeta one, in the DFT code (17 atoms): 886 s on 16 vCPUs (AMD EPYC).", "CCSD(T) in a triple-zeta basis, and MP2 in a quadruple-zeta one, in the DFT code, in which at least one calculation stopped for want of memory (16 atoms): 292 s on 16 vCPUs (AMD EPYC).", "CCSD(T) in a triple-zeta basis, and MP2 in a quadruple-zeta one, in the DFT code (16 atoms): 2,105 s on 32 vCPUs (AMD EPYC).", "CCSD(T) in a triple-zeta basis, and MP2 in a quadruple-zeta one, in the DFT code (1 atoms): 4 s on 4 vCPUs (AMD EPYC).", "PBE0-D3(BJ) single points of the two unrelaxed fragments, in the DFT code (16 atoms): 17 s on 4 vCPUs (AMD EPYC)."]}